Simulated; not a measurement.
{"material": "amorphous SiO₂/largely crystalline HfO₂ with an oxide layer of 50% Dy and 50% Pr", "family": "dipole layers between amorphous silica and largely crystalline hafnia", "design": {"dopant": "Pr", "codopant": "Dy", "share": 50}, "added_cations_1e14_per_cm2": {"Dy": 3.63, "Pr": 3.63}, "method": "Learned potentials made this structure. NEP89 quenched the two films, and PET-MAD relaxed them, and then, with every mass set to 25 u, melted the middle of the stack at 5000 K, held it at 3200 K for 4.5 ps, cooled it to 1400 K in 9 ps and then to 100 K, and relaxed it. r²SCAN in our DFT code at 500 eV (PAW, Γ point, dipole correction) then relaxed it for up to 12 steps, towards 0.12 eV/Å. Atoms tagged 0 stayed where the potentials put them, and those tagged 2 moved as one body. The undoped stacks' and crystalline oxides' values were calculated beforehand in our DFT code, with the same PAW files. A threshold shift is the vacuum step of a blank, which is the same stack with a layer of HfO₂, less this stack's. The learned potential is poor for open 4f shells, so it melted Y in place of Dy, and only the DFT relaxation tells the two apart. There Dy is trivalent, with its 4f electrons held in the core, so their levels are left out of the gap. The learned potential is poor for open 4f shells, so it melted La in place of Pr, and only the DFT relaxation tells the two apart. There Pr is trivalent, with its 4f electrons held in the core, so their levels are left out of the gap.", "check_against_measurements": "This method missed its check: for six elements, differences between mean shifts were 0.32 V off, where 0.25 was allowed and predicting no change gives 0.44. That supports a large change's direction, and not its size. The other quantities are unchecked. Measured with Dy alone, in other stacks: about −0.25 V from a 1 nm cap, of which an unknown share reached the interface (Van Elshocht et al., Journal of Vacuum Science and Technology B 27, 209, 2009). No measured shift was compared for Pr.", "limits": "There is no silicon channel, gate metal or fixed charge, and the layer was put at the interface by hand. The potentials have no explicit long-range electrostatics. PET-MAD's energies favour large dipoles more than r²SCAN's do, so it probably exaggerates differences between layers. The slab's free faces can set its gap. The melt's height is fixed by an assumed volume for each oxide, which the added thickness mostly repeats.", "note": "This is one small glass. Its step scatters from glass to glass by 0.6 to 1.2 V, depending on the layer, so only the mean of many is a prediction. A state's shares are as our DFT code divides it among the atoms, and another division would give other shares.", "caution": "Some of these results are doubtful; see the notes after them.", "zero_of_the_shifts": "The blank only adds HfO₂ to HfO₂, which should shift nothing, yet its vacuum step lies 0.26 ± 0.05 V from that of the stack with no layer, for an unknown cause. So the zero of these shifts is unsure by about that much, and those from the blank were mostly more negative than the measured ones.", "threshold_shift_of_all_cells_V": {"mean": -0.549, "standard_error": 0.068, "cells": 128, "mean_from_the_stack_with_no_layer": -0.284}, "r2SCAN": {"vacuum_step_hafnia_less_silica_eV": -0.214, "slab_gap_eV": 3.975, "highest_filled_state_shares": {"O": 0.94, "Si": 0.0, "Hf": 0.03, "Dy": 0.0, "Pr": 0.02}, "lowest_empty_state_shares": {"O": 0.64, "Si": 0.15, "Hf": 0.04, "Dy": 0.04, "Pr": 0.13}, "threshold_shift_V": -1.379, "largest_force_left_eV_per_angstrom": 0.115, "dopants": {"Dy": {"effective_coordination_number": 5.26, "oxygen_bond_angstrom": 2.212, "share_of_its_oxygens_on_Si": 0.21, "share_of_its_oxygens_on_Hf": 0.74}, "Pr": {"effective_coordination_number": 5.51, "oxygen_bond_angstrom": 2.412, "share_of_its_oxygens_on_Si": 0.47, "share_of_its_oxygens_on_Hf": 0.47}}, "Si_O_Si_bridges": 42, "oxygens_on_one_Si": 12, "O_O_bonds": 0}, "structure_from_the_learned_potentials": {"cell_angstrom": [10.5, 10.5, 29.0], "elements": "O O O Si O Si O Si O O O Si Si O Si O Si O O Si O O O Si Si O O O Si Si O Si O Si O Si O Si O Si O O Si O Si O O O O Si O O O O O O O O O O Si O Si O Si O O O O O Si O O O O O Hf O Hf Hf Hf Hf O O O O Hf O O Hf O O Hf O O Hf O O Hf O O O Hf O O O O Hf O Hf Hf O O O Hf O Hf O Hf O Hf O O Hf O O O O O O O O O O Hf Hf O Hf O Hf O O Hf O O O Dy Dy Pr O Dy O O Dy O Pr Pr Pr O O O O O O", "tags": "00010110010111000001011011011100011010101001101101001010110000110101000111112111221121212222221222112111212122122211121211122221211211212212211211111111111111111111", "positions_angstrom": [[5.747, 2.725, 7.544], [1.735, 3.892, 5.575], [0.318, 4.396, 7.721], [6.109, 3.284, 9.034], [6.294, 5.914, 7.404], [5.859, 9.281, 18.859], [1.824, 4.211, 9.816], [0.259, 4.372, 6.094], [9.318, 0.576, 5.313], [7.398, 4.615, 11.611], [5.131, 6.697, 5.308], [0.412, 9.271, 11.982], [0.554, 4.983, 9.206], [1.098, 2.349, 11.534], [8.843, 1.992, 5.974], [10.344, 5.91, 5.691], [7.461, 5.685, 8.506], [9.013, 8.357, 5.953], [1.593, 8.544, 7.677], [5.492, 9.53, 11.661], [6.5, 4.325, 5.353], [5.274, 8.941, 10.109], [0.464, 8.897, 10.352], [5.953, 2.95, 5.955], [1.36, 8.108, 9.227], [4.63, 8.751, 12.811], [3.918, 0.04, 8.54], [9.79, 4.755, 10.223], [9.007, 4.349, 11.579], [4.162, 8.93, 8.943], [9.634, 3.344, 5.484], [9.035, 6.769, 6.155], [1.346, 0.962, 8.346], [2.266, 3.455, 11.187], [5.512, 2.862, 12.708], [6.416, 5.857, 5.774], [2.893, 8.253, 9.8], [2.049, 9.017, 6.195], [6.067, 2.079, 10.107], [10.226, 0.905, 8.376], [7.023, 6.428, 9.878], [4.352, 7.884, 7.647], [3.193, 3.701, 6.303], [0.891, 6.57, 9.231], [6.154, 5.44, 10.888], [0.735, 9.336, 5.337], [5.184, 6.022, 11.985], [4.516, 10.215, 19.085], [9.304, 1.963, 7.542], [5.036, 2.053, 11.404], [8.743, 6.346, 7.728], [9.842, 10.011, 7.65], [2.493, 4.543, 12.347], [4.4, 3.028, 5.39], [7.045, 9.611, 11.962], [3.531, 5.275, 6.784], [5.29, 4.478, 9.835], [3.576, 2.569, 10.895], [7.236, 1.981, 5.638], [2.794, 10.474, 6.302], [9.833, 9.723, 6.05], [7.792, 6.409, 5.2], [10.177, 1.63, 11.369], [9.052, 2.702, 11.853], [3.943, 6.858, 6.41], [9.799, 1.133, 9.895], [7.516, 4.09, 8.823], [1.892, 9.353, 12.572], [2.828, 7.73, 5.597], [3.059, 2.506, 7.425], [2.815, 0.906, 7.655], [4.784, 0.504, 11.78], [8.252, 5.494, 15.709], [2.511, 0.989, 18.223], [9.155, 2.718, 20.207], [5.947, 8.845, 17.289], [0.562, 5.52, 23.37], [4.232, 3.148, 18.123], [8.217, 1.165, 16.557], [2.379, 9.361, 18.327], [2.313, 8.184, 22.265], [7.561, 5.52, 23.37], [9.732, 5.492, 19.169], [0.603, 10.013, 19.108], [7.562, 6.773, 21.786], [5.735, 8.049, 19.964], [9.311, 8.184, 22.268], [5.836, 2.512, 20.164], [7.559, 4.049, 21.982], [5.808, 2.933, 22.272], [0.56, 9.299, 21.982], [9.31, 4.372, 23.797], [7.562, 0.268, 23.376], [7.559, 1.522, 21.794], [2.314, 5.531, 19.5], [0.561, 0.267, 23.376], [5.816, 9.621, 23.797], [2.311, 4.37, 23.8], [2.216, 6.764, 16.358], [2.388, 2.665, 20.225], [7.564, 9.301, 21.979], [6.833, 2.003, 17.734], [7.781, 6.195, 19.573], [0.753, 7.81, 17.97], [5.806, 1.565, 23.748], [2.902, 4.886, 16.156], [2.309, 6.813, 23.738], [0.738, 6.712, 19.687], [5.811, 6.816, 23.74], [4.06, 5.52, 23.368], [5.89, 4.131, 17.507], [4.058, 4.047, 21.98], [9.309, 9.619, 23.8], [9.313, 1.563, 23.748], [9.566, 4.586, 17.199], [5.602, 5.918, 16.584], [6.927, 7.292, 16.362], [2.308, 1.56, 23.751], [9.37, 9.241, 18.417], [5.808, 4.375, 23.794], [4.002, 1.744, 19.572], [7.748, 4.541, 18.24], [9.314, 7.924, 20.129], [2.309, 2.93, 22.275], [0.561, 6.772, 21.785], [4.061, 6.773, 21.785], [2.314, 9.618, 23.795], [5.735, 5.513, 19.338], [9.313, 6.814, 23.742], [3.482, 7.466, 17.891], [8.078, 7.389, 18.002], [0.561, 1.52, 21.793], [8.918, 9.706, 16.477], [0.329, 5.914, 16.123], [9.309, 2.932, 22.274], [4.003, 6.563, 19.616], [4.058, 1.521, 21.793], [5.814, 8.184, 22.266], [9.026, 2.909, 16.054], [4.063, 0.268, 23.375], [4.066, 9.3, 21.981], [9.165, 0.887, 18.399], [7.597, 1.622, 19.637], [0.561, 4.047, 21.983], [2.625, 7.156, 14.459], [9.985, 8.304, 12.888], [0.521, 1.745, 19.46], [2.414, 2.859, 16.921], [7.558, 3.417, 14.168], [10.115, 0.242, 12.251], [8.261, 9.7, 13.637], [7.718, 7.856, 14.613], [2.96, 1.958, 14.955], [9.598, 6.58, 14.4], [7.661, 1.052, 14.614], [3.164, 10.101, 14.419], [3.142, 7.07, 12.254], [3.939, 3.962, 14.214], [7.276, 10.051, 19.245], [2.418, 8.118, 20.149], [2.368, 9.213, 16.306], [0.501, 3.288, 17.78], [5.828, 3.504, 15.568], [9.516, 4.99, 12.951]]}, "structure_after_r2SCAN": {"cell_angstrom": [10.5, 10.5, 29.0], "elements": "O O O Si O Si O Si O O O Si Si O Si O Si O O Si O O O Si Si O O O Si Si O Si O Si O Si O Si O Si O O Si O Si O O O O Si O O O O O O O O O O Si O Si O Si O O O O O Si O O O O O Hf O Hf Hf Hf Hf O O O O Hf O O Hf O O Hf O O Hf O O Hf O O O Hf O O O O Hf O Hf Hf O O O Hf O Hf O Hf O Hf O O Hf O O O O O O O O O O Hf Hf O Hf O Hf O O Hf O O O Dy Dy Pr O Dy O O Dy O Pr Pr Pr O O O O O O", "tags": "00010110010111000001011011011100011010101001101101001010110000110101000111112111221121212222221222112111212122122211121211122221211211212212211211111111111111111111", "positions_angstrom": [[5.747, 2.725, 7.544], [1.735, 3.892, 5.575], [0.318, 4.396, 7.721], [6.151, 3.23, 9.036], [6.294, 5.914, 7.404], [6.03, 8.842, 18.44], [1.93, 4.06, 9.712], [0.259, 4.372, 6.094], [9.318, 0.576, 5.313], [7.587, 4.506, 11.597], [5.131, 6.697, 5.308], [0.554, 9.13, 11.929], [0.674, 4.902, 9.193], [1.207, 2.236, 11.456], [8.843, 1.992, 5.974], [10.344, 5.91, 5.691], [7.461, 5.685, 8.506], [9.013, 8.357, 5.953], [1.593, 8.544, 7.677], [5.668, 9.412, 11.55], [6.5, 4.325, 5.353], [5.374, 8.899, 9.992], [0.511, 8.837, 10.291], [5.953, 2.95, 5.955], [1.426, 8.05, 9.209], [4.811, 8.592, 12.662], [3.918, 0.04, 8.54], [9.874, 4.628, 10.12], [9.184, 4.201, 11.502], [4.194, 8.939, 8.916], [9.634, 3.344, 5.484], [9.035, 6.769, 6.155], [1.346, 0.962, 8.346], [2.412, 3.294, 11.075], [5.614, 2.827, 12.516], [6.416, 5.857, 5.774], [2.953, 8.234, 9.776], [2.049, 9.017, 6.195], [6.171, 1.952, 10.012], [10.226, 0.905, 8.376], [7.036, 6.357, 9.919], [4.352, 7.884, 7.647], [3.193, 3.701, 6.303], [1.052, 6.483, 9.258], [6.282, 5.295, 10.954], [0.735, 9.336, 5.337], [5.359, 5.822, 12.12], [4.684, 9.772, 18.657], [9.304, 1.963, 7.542], [5.128, 1.925, 11.302], [8.743, 6.346, 7.728], [9.842, 10.011, 7.65], [2.73, 4.413, 12.164], [4.4, 3.028, 5.39], [7.227, 9.441, 11.774], [3.531, 5.275, 6.784], [5.347, 4.377, 9.912], [3.656, 2.331, 10.725], [7.236, 1.981, 5.638], [2.794, 10.474, 6.302], [9.833, 9.723, 6.05], [7.792, 6.409, 5.2], [10.301, 1.488, 11.355], [9.161, 2.556, 11.807], [3.943, 6.858, 6.41], [9.818, 1.032, 9.897], [7.516, 4.09, 8.823], [2.057, 9.133, 12.457], [2.828, 7.73, 5.597], [3.059, 2.506, 7.425], [2.815, 0.906, 7.655], [4.96, 0.383, 11.766], [8.371, 5.095, 15.369], [2.704, 0.595, 17.819], [9.348, 2.277, 19.789], [6.103, 8.375, 16.886], [0.768, 5.072, 22.952], [4.426, 2.694, 17.759], [8.468, 0.83, 16.191], [2.593, 9.001, 17.906], [2.518, 7.736, 21.848], [7.766, 5.072, 22.952], [9.926, 5.112, 18.777], [0.804, 9.6, 18.686], [7.768, 6.325, 21.369], [5.935, 7.626, 19.56], [9.517, 7.736, 21.851], [6.037, 2.087, 19.753], [7.765, 3.601, 21.565], [6.014, 2.485, 21.855], [0.766, 8.851, 21.565], [9.515, 3.924, 23.38], [7.768, -0.18, 22.958], [7.765, 1.074, 21.377], [2.48, 5.147, 19.038], [0.767, -0.181, 22.959], [6.021, 9.173, 23.38], [2.517, 3.922, 23.382], [2.366, 6.411, 16.081], [2.588, 2.242, 19.809], [7.769, 8.853, 21.561], [7.078, 1.653, 17.365], [7.975, 5.822, 19.144], [0.942, 7.434, 17.545], [6.012, 1.117, 23.331], [3.025, 4.552, 16.053], [2.515, 6.365, 23.32], [0.924, 6.332, 19.288], [6.016, 6.368, 23.322], [4.265, 5.072, 22.951], [6.07, 3.668, 17.176], [4.263, 3.599, 21.562], [9.515, 9.171, 23.383], [9.518, 1.115, 23.331], [9.764, 4.179, 16.852], [5.643, 5.408, 16.0], [6.997, 6.781, 15.965], [2.514, 1.112, 23.333], [9.593, 8.814, 17.951], [6.014, 3.927, 23.377], [4.193, 1.303, 19.183], [7.935, 4.159, 17.867], [9.514, 7.535, 19.687], [2.514, 2.482, 21.857], [0.766, 6.324, 21.367], [4.267, 6.325, 21.367], [2.519, 9.17, 23.378], [5.897, 5.156, 18.827], [9.519, 6.366, 23.324], [3.693, 7.123, 17.511], [8.26, 6.984, 17.549], [0.766, 1.072, 21.375], [9.185, 9.356, 15.97], [0.475, 5.523, 15.834], [9.515, 2.484, 21.856], [4.165, 6.165, 19.208], [4.264, 1.073, 21.375], [6.019, 7.736, 21.848], [9.258, 2.534, 15.634], [4.269, -0.18, 22.958], [4.271, 8.852, 21.564], [9.349, 0.415, 18.024], [7.792, 1.17, 19.257], [0.767, 3.599, 21.565], [2.906, 6.523, 14.185], [10.15, 8.105, 12.773], [0.717, 1.308, 19.064], [2.588, 2.501, 16.568], [7.672, 3.083, 13.91], [10.296, 0.103, 12.234], [8.382, 9.361, 13.518], [7.773, 7.454, 14.281], [3.153, 1.816, 14.582], [9.75, 6.337, 14.223], [7.694, 0.73, 14.35], [3.436, 10.082, 14.132], [3.308, 6.9, 12.05], [4.207, 4.114, 14.092], [7.424, 9.631, 18.802], [2.598, 7.703, 19.74], [2.576, 8.872, 15.894], [0.636, 2.847, 17.417], [5.946, 3.021, 15.289], [9.861, 4.816, 12.783]]}, "notes_on_the_results": {"known_limit": "Where our DFT code holds a lanthanide's 4f shell in the core, it uses pslibrary's PAW files with an added f projector. That projector was set by agreement with VASP, so a repeat in VASP isn't wholly independent. "}, "run_times": ["melt and quench of 2 cells with the learned potential PET-MAD, 64 runs (164 atoms): 3,172 to 6,674 s each on 4 vCPUs (AMD EPYC, Intel Xeon).", "r²SCAN relaxation in our DFT code, 128 runs (164 atoms): 151 to 1,107 s each on 16 vCPUs (AMD EPYC, Intel Xeon).", "HSE06 single point in our DFT code, 4 runs (164 atoms): 592 to 872 s each on 16 vCPUs (AMD EPYC, Intel Xeon)."]}